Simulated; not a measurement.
{"formula": "TbIrGe2", "space_group": "Immm", "property": "orbital make-up of the electronic states", "method": {"name": "r²SCAN, with Löwdin's projections of the states", "program": "our DFT code", "known_error": "In our tests on 61 crystals, our DFT code and VASP agreed within 0.05 eV on a centre and 1 point on a share nine times in ten, but another choice of orbitals often changes a share by 10 to 60% of itself, and typically moves a centre by 0.1 eV, or by 0.3 for an early metal's d and 0.7 for a metal's p."}, "notes": ["Our DFT code projects the states on free atoms' orbitals, made orthogonal by Löwdin's method, and our own script averages over energy, so counts and shares are approximate.", "A shell's centre is the mean energy of the middle 80% of its filled states, over all its element's atoms, and its marks are the means around their 10% and 90% points. Its count includes its share of the bonds, so a formally empty shell has one too.", "Energies are from the Fermi level, and states are counted down to −12 eV, or −17 for Tb 5d, Ge 4s and Ge 4p. A shell may have gaps between its marks, so its centre is a mean and needn't be a level. Weight in a distant band can pull a mark far out, and the centre too.", "Densities of states are of both spins, and are converged to about 5%, except beside narrow peaks and in dips. Those at the Fermi level are averaged over about 0.1 eV, so beside a steep edge they take in its tail.", "The rest of the states lies in shells that aren't named, such as most elements' outer s, or in no orbital, as between the atoms. Most metals' empty p shells aren't projected on, so their neighbours' counts and shares take in part of that weight.", "The d shell of Tb is wide enough to take in part of the neighbours' states, so its weight in the filled states and at the Fermi level can be too high.", "These states are calculated without spin–orbit coupling, which would split Ir 5d.", "The remaining notes are on the crystal's structure and ground state.", "Tb is calculated as trivalent, with its 4f electrons held in the core, so their moment and levels are left out. Its PAW file is pslibrary's, regenerated with an added f projector that was set by agreement with VASP.", "The ground state's values with spin–orbit coupling are our DFT code's without it, plus the changes that VASP finds in r²SCAN, since our DFT code can't add it with our PAW files that hold 4f electrons in the core."], "structure": {"cell": {"a": 4.27, "b": 8.844, "c": 16.072}, "sites": [["Tb", "4g", 0, 0.2397, 0], ["Tb", "4i", 0, 0, 0.206], ["Ir", "8l", 0, 0.2484, 0.3547], ["Ge", "4i", 0, 0, 0.4225], ["Ge", "4j", 0.5, 0, 0.0767], ["Ge", "8l", 0, 0.3458, 0.201]], "relaxed_in": "r²SCAN", "starting_structure": "a measured one from the Crystallography Open Database"}, "values": {"filled_shells": {"Tb 5d": {"electrons_per_atom": 2.2, "centre_eV": -2.9, "lower_mark_eV": -8.6, "upper_mark_eV": -0.5}, "Ir 5d": {"electrons_per_atom": 8.1, "centre_eV": -3.14, "lower_mark_eV": -5.4, "upper_mark_eV": -1.3}, "Ge 4s": {"electrons_per_atom": 1.4, "centre_eV": -9.04, "lower_mark_eV": -11.1, "upper_mark_eV": -3.9}, "Ge 4p": {"electrons_per_atom": 2.8, "centre_eV": -3.47, "lower_mark_eV": -7.1, "upper_mark_eV": -0.9}}, "states_at_the_fermi_level_per_eV_per_atom": 0.29, "mean_states_per_eV_per_atom_in_ranges_from_the_fermi_level": {"−1.5 to 0 eV": 0.53, "−0.3 to 0 eV": 0.34, "0 to 0.3 eV": 0.29, "0 to 1.5 eV": 0.27}, "shares_at_the_fermi_level_percent": {"Tb 5d": 33, "Ge 4p": 31, "Ir 5d": 26, "Ge 4s": 4, "the rest": 6}, "states_at_the_fermi_level_per_eV_per_atom_of_its_element": {"Tb 5d": 0.38, "Ir 5d": 0.3, "Ge 4s": 0.021, "Ge 4p": 0.18}}, "ground_state": {"method": "r²SCAN", "program": "our DFT code", "energy_above_hull_meV_per_atom": 0, "magnetic_order_without_4f_moments": "none"}, "notes_on_the_results": {"notes": ["Within 1.5 eV of the Fermi level the density of states, per eV and atom and averaged over about 0.1 eV, is highest (0.74) at −0.85 eV. Within 1.5 eV of the Fermi level it is lowest (0.19) at +1.40 eV."]}, "run_times": {"this_property": ["Our DFT code, r²SCAN single point with density of states (16 atoms, 9×9×9 k-mesh, 16×16×16 k-mesh for the density of states): 2.8 min on 16 vCPUs (AMD EPYC)."]}}